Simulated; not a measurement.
{"formula": "HfZr3", "space_group": "Pmm2", "property": "orbital make-up of the electronic states", "method": {"name": "r²SCAN, with Löwdin's projections of the states", "program": "our DFT code", "known_error": "In our tests on 61 crystals, our DFT code and VASP agreed within 0.05 eV on a centre and 1 point on a share nine times in ten, but another choice of orbitals often changes a share by 10 to 60% of itself, and typically moves a centre by 0.1 eV, or by 0.3 for an early metal's d and 0.7 for a metal's p."}, "notes": ["Our DFT code projects the states on free atoms' orbitals, made orthogonal by Löwdin's method, and our own script averages over energy, so counts and shares are approximate.", "A shell's centre is the mean energy of the middle 80% of its filled states, over all its element's atoms, and its marks are the means around their 10% and 90% points. Its count includes its share of the bonds, so a formally empty shell has one too.", "Energies are from the Fermi level, and states are counted down to −17 eV. A shell may have gaps between its marks, so its centre is a mean and needn't be a level. Weight in a distant band can pull a mark far out, and the centre too.", "Densities of states are of both spins, and are converged to about 5%, except beside narrow peaks and in dips. Those at the Fermi level are averaged over about 0.1 eV, so beside a steep edge they take in its tail.", "The rest of the states lies in shells that aren't named, such as most elements' outer s, or in no orbital, as between the atoms. Most metals' empty p shells aren't projected on, so their neighbours' counts and shares take in part of that weight.", "These states are calculated without spin–orbit coupling, which would split Hf 5d."], "structure": {"cell": {"a": 3.234, "b": 5.126, "c": 5.601}, "sites": [["Hf", "1a", 0, 0, 0], ["Zr", "1b", 0, 0.5, 0.3325], ["Zr", "1c", 0.5, 0, 0.5002], ["Zr", "1d", 0.5, 0.5, 0.8356]], "relaxed_in": "r²SCAN", "starting_structure": "a calculated one from the Alexandria database"}, "values": {"filled_shells": {"Hf 5d": {"electrons_per_atom": 3.0, "centre_eV": -1.62, "lower_mark_eV": -2.9, "upper_mark_eV": -0.5}, "Zr 4d": {"electrons_per_atom": 3.1, "centre_eV": -1.61, "lower_mark_eV": -3.0, "upper_mark_eV": -0.5}}, "states_at_the_fermi_level_per_eV_per_atom": 0.71, "mean_states_per_eV_per_atom_in_ranges_from_the_fermi_level": {"−1.5 to 0 eV": 1.11, "−0.3 to 0 eV": 0.63, "0 to 0.3 eV": 1.2, "0 to 1.5 eV": 1.56}, "shares_at_the_fermi_level_percent": {"Zr 4d": 70, "Hf 5d": 19, "the rest": 11}, "states_at_the_fermi_level_per_eV_per_atom_of_its_element": {"Hf 5d": 0.54, "Zr 4d": 0.66}}, "ground_state": {"method": "r²SCAN", "program": "our DFT code", "energy_above_hull_meV_per_atom": 35, "magnetic_order": "none"}, "notes_on_the_results": {"notes": ["Within 1.5 eV of the Fermi level the density of states, per eV and atom and averaged over about 0.1 eV, is highest (1.75) at the upper end of that range. Within 1.5 eV of the Fermi level it is lowest (0.52) at −0.40 eV."]}, "run_times": {"this_property": ["Our DFT code, r²SCAN single point with density of states (4 atoms, 539 k-points, 3,120-point k-mesh for the density of states): 87 s on 4 vCPUs (Intel Xeon)."]}}